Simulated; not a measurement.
{"material": "amorphous Si₆₈Al₃₂ oxynitride with 68% N", "family": "silicate glasses and oxynitrides", "design": {"base": "Si", "second": "Al", "second_percent": 32, "third": null, "third_percent": 0, "fourth": null, "fourth_percent": 0, "nitrogen": 68}, "nominal_atomic_percent": {"Al": 13.48, "N": 39.35, "O": 18.52, "Si": 28.65}, "method": "One cell of this glass, which learned potentials quenched from the melt and DFT then relaxed. One cell's values scatter about the glass's. Springs kept the hot anions from pairing. So fast a quench leaves more disorder than a real glass has, and the composition may really crystallise or unmix. VASP then calculated the cells in r²SCAN+rVV10 at one k-point, without spin. A learned potential proposes how the ions follow a strain or a field, and directions in which it slides are pinned. That can leave one cell's modulus a fifth too high. The moduli are Voigt's averages, an upper bound. Neighbours are counted within 1.32 times the cation's usual distance to its three nearest anions, and their means are over the cations. The mean bond length averages each kind of bond's median. The formation energy is from the elements' crystals and molecules, with no correction. The electrons' responses are plain r²SCAN's. The spectrum is of independent electrons on a finer mesh, with the empty bands raised by HSE06's shift. Tauc's line is fitted where α is 30,000 to 200,000 per cm, and no gap is given where it ends well below the cells' lowest transitions. The index is at 633 nm, from ε∞ in a finite field, with that spectrum's dispersion.", "check_against_measurements": {"summary": "Against measurements on dense films and bulk glasses of oxides and oxynitrides, this method's mean error, and its root-mean-square error in a change, were: density 1% low and 5% (45 cases); Young's modulus 18% low and 21% (29 cases); index 1% high and 3% (34 cases); dielectric constant κ 3% low and 37% (76 cases); Tauc gap 13% low and 23% (31 cases, and 1 with no value). Over amorphous materials of all sorts, they were 1% high and 2% for 50 bond lengths, and 1% high and 13% for 53 coordination numbers. No formation energy or thermal conductivity was compared.", "properties": {"density": {"bar": "met", "least_change_taken_as_resolved": "12%"}, "Young's modulus": {"bar": "missed, with an error in a change of 21% (23% among films), against a bar of 11% and 64% for predicting no change", "least_change_taken_as_resolved": "26%"}, "refractive index": {"bar": "missed, with an error in a change of 4.1% among films, against a bar of 3.5% and 19% for predicting no change", "least_change_taken_as_resolved": "7%"}, "dielectric constant κ": {"bar": "missed, with an error in a change of 37% (45% among films), against a bar of 15% and 90% for predicting no change", "least_change_taken_as_resolved": "57%"}, "Tauc gap": {"bar": "missed, with an error in a change of 23%, against a bar of 9% and 39% for predicting no change", "least_change_taken_as_resolved": "26%"}, "mean bond length": {"bar": "missed, with an error in a change of 2.7% among films, against a bar of 2% and 22% for predicting no change", "least_change_taken_as_resolved": "4%"}, "mean coordination number": {"bar": "missed, with an error in a change of 13% (15% among films), against a bar of 10% and 69% for predicting no change", "least_change_taken_as_resolved": "17%"}}}, "atoms_in_the_cell": {"Al": 14, "N": 40, "O": 19, "Si": 29}, "density_g_per_cm3": 2.85, "youngs_modulus_gpa": 179.644, "mean_coordination": 4.023, "mean_bond_length_angstrom": 1.754, "formation_energy_ev_per_atom": -1.672, "static_dielectric_constant": 7.496, "refractive_index": 1.88, "tauc_gap_ev": 4.659, "bulk_modulus_gpa": 114.953, "shear_modulus_gpa": 72.464, "electronic_dielectric_constant": 3.443, "hse06_gap_between_levels_at_gamma_ev": 3.593, "failures": [], "structure_from_the_learned_potential": {"cubic_cell_side_angstrom": 10.651, "positions_angstrom": {"Al": [[5.981, 9.649, 0.662], [5.188, 5.551, 7.226], [7.486, 3.77, 2.495], [8.947, 5.615, 0.268], [9.075, 1.771, 4.078], [7.873, 8.669, 3.542], [10.535, 2.354, 1.384], [3.564, 8.298, 2.824], [9.35, 10.109, 1.902], [0.724, 8.178, 3.463], [7.961, 4.587, 5.472], [4.563, 5.071, 2.231], [7.158, 1.805, 0.053], [1.121, 0.257, 3.174]], "N": [[10.344, 3.016, 8.365], [3.936, 8.292, 1.014], [1.879, 1.814, 3.852], [3.534, 0.104, 5.272], [1.025, 1.088, 6.54], [9.105, 7.389, 0.591], [10.536, 9.768, 0.58], [7.658, 10.022, 7.837], [0.724, 3.718, 2.34], [3.884, 7.554, 9.294], [8.861, 4.752, 1.9], [1.335, 7.376, 10.472], [3.5, 2.55, 5.968], [1.343, 1.62, 0.508], [5.74, 1.564, 7.44], [4.953, 4.26, 8.585], [2.409, 4.674, 4.295], [2.733, 8.636, 7.059], [7.185, 7.229, 2.656], [5.42, 7.398, 7.018], [0.957, 9.792, 4.83], [7.321, 8.961, 5.28], [7.422, 2.562, 9.079], [9.989, 1.06, 2.657], [4.096, 2.643, 0.045], [9.418, 4.95, 6.57], [9.085, 0.674, 5.474], [7.565, 9.615, 1.808], [6.446, 2.556, 1.575], [4.481, 6.517, 3.411], [7.032, 6.2, 5.106], [6.256, 0.325, 10.159], [2.459, 7.722, 4.379], [8.609, 4.922, 9.318], [3.736, 5.5, 6.158], [8.053, 7.203, 7.512], [2.432, 4.426, 10.148], [6.406, 7.946, 0.002], [4.802, 5.526, 0.498], [6.888, 4.475, 7.041]], "O": [[9.657, 8.891, 3.247], [9.977, 8.439, 9.011], [3.756, 3.461, 2.473], [9.677, 9.32, 6.685], [2.32, 9.898, 10.071], [0.224, 0.467, 8.961], [6.13, 4.735, 3.068], [2.265, 2.098, 8.715], [1.397, 3.93, 6.64], [0.644, 5.637, 8.472], [1.862, 9.397, 2.53], [4.933, 9.813, 8.076], [0.091, 5.247, 0.392], [9.135, 2.419, 0.193], [5.693, 1.141, 4.701], [4.874, 9.338, 3.444], [4.349, 0.929, 2.378], [0.371, 6.512, 2.854], [8.17, 3.269, 4.176]], "Si": [[4.189, 4.33, 10.075], [1.278, 5.692, 9.969], [8.266, 5.493, 7.762], [0.112, 4.461, 7.458], [2.453, 9.071, 5.544], [6.243, 6.305, 3.639], [8.114, 10.131, 6.183], [2.823, 4.126, 5.901], [3.267, 6.183, 4.641], [4.899, 7.19, 0.015], [8.776, 8.651, 8.022], [8.944, 3.208, 9.342], [0.969, 0.107, 10.383], [6.218, 3.186, 8.077], [4.637, 0.206, 3.833], [10.421, 8.202, 10.561], [7.615, 7.902, 1.174], [6.883, 7.522, 6.212], [4.211, 8.353, 7.777], [2.325, 1.399, 5.434], [10.52, 5.164, 2.134], [4.756, 1.385, 6.078], [6.172, 0.12, 8.467], [2.414, 2.642, 10.256], [10.586, 10.549, 5.947], [2.757, 8.359, 10.358], [0.798, 1.726, 8.118], [4.752, 2.307, 1.576], [2.107, 3.403, 3.226]]}}, "structure_relaxed_by_dft": {"cubic_cell_side_angstrom": 10.622, "positions_angstrom": {"Al": [[5.87, 9.584, 0.665], [5.177, 5.537, 7.221], [7.469, 3.752, 2.494], [8.926, 5.603, 0.266], [9.061, 1.773, 4.079], [7.833, 8.649, 3.525], [10.497, 2.353, 1.38], [3.546, 8.29, 2.811], [9.304, 10.087, 1.899], [0.716, 8.156, 3.465], [7.945, 4.589, 5.451], [4.551, 5.044, 2.245], [7.142, 1.761, 0.056], [1.114, 0.244, 3.147]], "N": [[10.319, 3.022, 8.347], [3.994, 8.334, 1.0], [1.879, 1.796, 3.83], [3.508, 0.084, 5.262], [1.007, 1.088, 6.515], [9.093, 7.372, 0.6], [10.512, 9.752, 0.594], [7.64, 10.0, 7.84], [0.729, 3.706, 2.327], [3.881, 7.535, 9.265], [8.844, 4.731, 1.891], [1.359, 7.366, 10.463], [3.49, 2.532, 5.955], [1.336, 1.621, 0.504], [5.725, 1.558, 7.427], [4.954, 4.262, 8.577], [2.41, 4.655, 4.28], [2.689, 8.595, 7.054], [7.149, 7.213, 2.618], [5.403, 7.373, 6.992], [0.946, 9.752, 4.815], [7.284, 8.956, 5.262], [7.397, 2.54, 9.055], [9.959, 1.057, 2.658], [4.082, 2.642, 0.053], [9.396, 4.948, 6.545], [9.052, 0.675, 5.469], [7.519, 9.602, 1.794], [6.44, 2.532, 1.576], [4.468, 6.504, 3.4], [7.047, 6.206, 5.072], [6.171, 0.315, 10.145], [2.452, 7.699, 4.372], [8.574, 4.903, 9.293], [3.739, 5.479, 6.143], [8.036, 7.192, 7.492], [2.422, 4.418, 10.117], [6.42, 7.915, 10.563], [4.778, 5.52, 0.516], [6.864, 4.466, 7.009]], "O": [[9.619, 8.864, 3.236], [9.973, 8.41, 8.994], [3.754, 3.432, 2.475], [9.649, 9.288, 6.674], [2.321, 9.888, 10.035], [0.21, 0.468, 8.932], [6.119, 4.716, 3.069], [2.267, 2.089, 8.682], [1.391, 3.912, 6.619], [0.643, 5.645, 8.441], [1.881, 9.358, 2.521], [4.9, 9.796, 7.996], [0.092, 5.243, 0.381], [9.106, 2.394, 0.193], [5.678, 1.121, 4.697], [4.87, 9.29, 3.46], [4.343, 0.902, 2.37], [0.389, 6.496, 2.846], [8.154, 3.269, 4.18]], "Si": [[4.177, 4.325, 10.058], [1.287, 5.692, 9.936], [8.241, 5.488, 7.742], [0.112, 4.464, 7.434], [2.44, 9.044, 5.534], [6.23, 6.296, 3.617], [8.074, 10.114, 6.18], [2.821, 4.11, 5.887], [3.26, 6.166, 4.633], [4.915, 7.167, 10.618], [8.761, 8.629, 8.017], [8.913, 3.191, 9.318], [0.961, 0.115, 10.35], [6.204, 3.18, 8.055], [4.621, 0.186, 3.83], [10.408, 8.186, 10.548], [7.595, 7.902, 1.146], [6.864, 7.512, 6.191], [4.183, 8.323, 7.737], [2.308, 1.392, 5.415], [10.499, 5.148, 2.129], [4.735, 1.362, 6.077], [6.136, 0.113, 8.457], [2.408, 2.634, 10.225], [10.55, 10.509, 5.93], [2.776, 8.358, 10.328], [0.793, 1.728, 8.089], [4.751, 2.28, 1.57], [2.107, 3.384, 3.215]]}}, "run_times": ["melt and quench on the learned potential PET-MAD-S 1.6, 6 runs (97 to 102 atoms): 6,593 to 8,324 s each on 4 vCPUs (AMD EPYC).", "r²SCAN+rVV10 relaxation in VASP, 6 runs (97 to 102 atoms): 225 to 381 s each on 16 vCPUs (AMD EPYC, Intel Xeon).", "r²SCAN response to a field in VASP, 4 runs (97 to 102 atoms): 371 to 1,039 s each on 16 vCPUs (AMD EPYC, Intel Xeon).", "r²SCAN+rVV10 force constants in VASP, 4 runs (97 to 102 atoms): 329 to 453 s each on 16 vCPUs (AMD EPYC, Intel Xeon).", "r²SCAN+rVV10 elastic constants in VASP, 6 runs (97 to 102 atoms): 447 to 758 s each on 16 vCPUs (AMD EPYC, Intel Xeon).", "HSE06 levels in VASP, 4 runs (97 to 102 atoms): 77 to 129 s each on 16 vCPUs (AMD EPYC, Intel Xeon).", "r²SCAN optical spectrum in VASP, 4 runs (97 to 102 atoms): 241 to 420 s each on 16 vCPUs (AMD EPYC, Intel Xeon)."]}